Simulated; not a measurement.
{"material": "TaNi₂ on AlP(110)", "family": "metallic compounds on III–V and II–VI semiconductors", "design": {"semiconductor": "AlP", "face": "(110)", "contact": "TaNi2"}, "name": "TaNi₂ on AlP(110)", "semiconductor": "AlP", "semiconductor_face": "(110)", "contact": "TaNi2", "contact_structure": "relaxed from COD 1522278", "contact_space_group": "I4/mmm", "spin": "none, so any magnetic order is left out", "terminating_element": null, "segregated_element": null, "method": "Periodic cells of alternating semiconductor and contact, each with two interfaces and its own orientation of the contact, which takes the strain. The learned potential PET-MAD chose each cell's endings and arrangement. Our DFT code then relaxed all but the semiconductor's middle in r²SCAN (PAW, 480 eV). A barrier joins r²SCAN's Fermi level to the bulk's HSE06 band edges through the electrostatic potential in that middle, with spin–orbit coupling in the valence edge. It and the interface energy are means of the cell's two interfaces. The interface energy is against the bulk semiconductor and the strained contact, whose strain energy is the learned potential's, at the chemical potentials given, which are in the middle of any range that is left free, and against the pure element for any added atoms. That with no reservoir has each cell at the potentials that favour it least, of those that the two crystals allow. A relaxation has settled once its forces are under 0.12 eV/Å and the next step promises under 0.03 eV, or once they are under 0.35 eV/Å and two steps have gained under 0.03 eV.", "check_against_measurements": {"summary": "This method failed its comparison with measurements on such contacts. Against 47 published barriers of cleanly laid contacts on III–V crystals, nearly all pure metals and two on an antimony-covered face, it was 0.30 eV off (root mean square), and 0.19 eV too low on average. The difference between two contacts on one crystal was 0.22 eV off, which is worse than the 0.17 eV of predicting none, though the difference between two semiconductors under one metal did beat that. These compounds, the ordered alloys and interface energies are unchecked. So these values are this method's, and aren't known to be a real contact's.", "properties": {}}, "notes": ["every interface is clean and at 0 K; the search lets the outer 3 to 4 Å of each crystal mix, which for a reactive metal can take up most or all of the contact, as that may be only 11 Å thick", "the search is short and can miss the lowest arrangement, and the barriers have no image lowering or band bending", "the k-mesh is shifted to leave out the zone's centre, so states at a band's very edge aren't sampled; a negative barrier means that the Fermi level lies in the band, and its size is rough", "VASP supplied the band edges' small steps from the k-mesh to the true extrema, and the spin–orbit shift"], "caution": "Some of these results are doubtful; see the notes after them.", "electron_barrier_eV": 0.67, "hole_barrier_eV": 1.59, "hse06_band_gap_eV": 2.26, "interface_energy_J_per_m2": 1.01, "interface_energy_with_no_reservoir_J_per_m2": 1.36, "values_are": "means over the cells", "cells_without_a_result": 0, "barrier_standard_error_eV": 0.07, "barrier_standard_error_is": "from the 0.14 eV by which such a contact's cells usually scatter", "chemical_potentials_against_the_elements_eV": {"Al": -0.75, "P": -0.75, "Ta": -0.48, "Ni": -0.24}, "cells": [{"contact_face": "(110)", "contact_strains_percent": [-1.1, -1.6], "area_angstrom2": 84.7, "formula": "Al55Ni63P56Ta28", "electron_barrier_eV": 0.79, "hole_barrier_eV": 1.47, "interface_energy_J_per_m2": 0.95, "rough_electron_barriers_at_the_semiconductors_upper_and_lower_faces_from_the_field_in_its_middle_eV": [1.01, 0.56], "k_mesh": [4, 2, 1], "largest_force_eV_per_angstrom": 0.033, "relaxation_settled": true, "thickest_mixed_layer_angstrom": 2.3, "contact_atoms": 91, "contact_atoms_over_3.6_angstrom_from_the_semiconductors": 52, "structure_from_the_learned_potential": {"lattice_angstrom": [[-7.738, 0.0, 0.0], [-3.869, -10.944, 0.0], [1.564, -3.378, 39.988]], "species": ["Ta", "Ta", "Ni", "Ni", "Ni", "Ta", "Ta", "Ta", "Ni", "Ni", "Ni", "Ni", "Ni", "Ni", "Ni", "Ni", "Ni", "Ni", "Ni", "Ni", "Al", "Ni", "Ni", "Ni", "Ni", "Ta", "Ta", "Ni", "Ta", "Ta", "P", "P", "P", "P", "Al", "Ni", "Ni", "Al", "Al", "P", "Al", "Al", "Al", "P", "P", "Al", "P", "P", "P", "P", "P", "Al", "Al", "Al", "Al", "Al", "Al", "Al", "Al", "P", "P", "P", "P", "Al", "P", "Al", "P", "Al", "P", "Al", "P", "Al", "P", "Al", "P", "Al", "P", "Al", "P", "Al", "P", "Al", "P", "Al", "P", "Al", "P", "Al", "P", "Al", "P", "Al", "P", "Al", "P", "Al", "P", "Al", "P", "Al", "P", "Al", "P", "Al", "P", "Al", "P", "Al", "P", "Al", "P", "Al", "P", "Al", "P", "Al", "P", "Al", "P", "P", "P", "P", "P", "Al", "Al", "Al", "Al", "P", "Al", "Al", "Al", "P", "Al", "P", "P", "Al", "Al", "Ni", "P", "P", "P", "P", "Ta", "Ta", "Ta", "Ta", "Ni", "Ni", "Ni", "Al", "Ni", "Ni", "Ni", "Ni", "Ni", "Ni", "Ni", "Ni", "Ni", "Ni", "Ta", "Ni", "Ta", "Ni", "Ni", "Ni", "Ni", "Ni", "Ta", "Ta", "Ni", "Ta", "Ta", "Ta", "Ta", "Ta", "Ta", "Ni", "Ni", "Ni", "Ni", "Ni", "Ni", "Ni", "Ni", "Ni", "Ni", "Ta", "Ta", "Ta", "Ta", "Ta", "Ni", "Ni", "Ni", "Ni", "Ni", "Ni", "Ni", "Ni", "Ni", "Ni"], "cartesian_positions_angstrom": [[-3.638, -4.595, -17.877], [-3.627, -8.88, -17.702], [-2.314, -6.754, -18.219], [-6.238, -8.919, -17.648], [-6.239, -4.538, -17.83], [-7.481, -6.73, -18.125], [-7.515, -2.359, -17.579], [-7.508, -11.107, -17.451], [-8.778, -4.553, -17.81], [-8.774, -8.903, -17.634], [-4.906, -2.381, -17.502], [-4.904, -11.106, -17.309], [-2.385, -2.387, -17.509], [-4.931, -6.759, -18.222], [-10.13, -11.111, -17.313], [-4.93, -8.666, -15.584], [-4.939, -4.476, -15.751], [-10.056, -8.659, -15.539], [-8.784, -6.6, -16.075], [-2.36, -4.482, -15.718], [-3.65, -6.608, -15.81], [-6.211, -2.128, -15.385], [-2.385, -0.052, -15.227], [-4.911, -0.023, -15.271], [-1.101, -2.169, -15.4], [-7.502, -4.521, -15.468], [-3.666, -2.348, -15.216], [-6.194, -6.597, -16.087], [-7.504, -8.669, -15.394], [-3.655, -10.811, -15.09], [-5.588, -3.733, -13.722], [-5.586, -9.47, -13.62], [-9.588, -9.611, -13.566], [-1.819, -3.711, -13.674], [-7.551, -2.255, -13.506], [-3.675, -5.175, -13.615], [-3.521, -7.99, -13.498], [-9.269, -6.349, -13.807], [-3.676, 0.058, -13.265], [-3.951, -6.56, -11.841], [-5.839, -8.023, -11.743], [-9.773, -8.186, -11.55], [-5.634, -2.8, -11.489], [-7.889, -6.784, -11.777], [-3.762, -1.36, -11.43], [-1.872, -2.767, -11.463], [-7.621, -1.499, -11.365], [-5.794, -9.445, -9.768], [-5.764, -4.217, -9.65], [-9.683, -9.548, -9.646], [-1.941, -4.174, -9.616], [-3.835, -5.563, -9.682], [-7.758, -5.516, -9.752], [-3.83, 0.094, -9.588], [-7.76, 0.101, -9.63], [-5.806, -2.741, -7.757], [-1.935, -2.736, -7.718], [-5.797, -8.199, -7.743], [-9.656, -8.201, -7.697], [-3.866, -1.355, -7.725], [-3.853, -6.867, -7.725], [-7.747, -1.356, -7.758], [-7.727, -6.84, -7.773], [-7.732, -5.475, -5.814], [-9.668, -9.588, -5.794], [-3.87, -5.466, -5.801], [-5.802, -9.577, -5.819], [-3.865, 0.001, -5.781], [-5.803, -4.096, -5.817], [-0.001, -0.003, -5.795], [-1.93, -4.108, -5.802], [-5.804, -2.736, -3.869], [-7.738, -6.84, -3.869], [-1.935, -2.736, -3.869], [-3.869, -6.84, -3.869], [-5.804, -8.208, -3.869], [-3.869, -1.368, -3.869], [-9.673, -8.208, -3.869], [-7.738, -1.368, -3.869], [-3.869, 0.0, -1.935], [-5.804, -4.104, -1.935], [0.0, 0.0, -1.935], [-1.935, -4.104, -1.935], [-3.869, -5.472, -1.935], [-5.804, -9.576, -1.935], [-7.738, -5.472, -1.935], [-9.673, -9.576, -1.935], [-5.804, -8.208, 0.0], [-3.869, -1.368, 0.0], [-9.673, -8.208, 0.0], [-7.738, -1.368, 0.0], [-1.935, -2.736, 0.0], [-3.869, -6.84, 0.0], [-5.804, -2.736, 0.0], [-7.738, -6.84, 0.0], [-3.869, -5.472, 1.935], [-5.804, -9.576, 1.935], [-7.738, -5.472, 1.935], [-9.673, -9.576, 1.935], [0.0, 0.0, 1.935], [-1.935, -4.104, 1.935], [-3.869, 0.0, 1.935], [-5.804, -4.104, 1.935], [-1.935, -2.736, 3.869], [-3.869, -6.84, 3.869], [-5.804, -2.736, 3.869], [-7.738, -6.84, 3.869], [-9.673, -8.208, 3.869], [-7.738, -1.368, 3.869], [-5.804, -8.208, 3.869], [-3.869, -1.368, 3.869], [0.014, -0.017, 5.819], [-1.941, -4.066, 5.844], [-3.881, -0.01, 5.79], [-5.814, -4.113, 5.806], [-7.764, -5.461, 5.803], [-9.664, -9.575, 5.843], [-3.86, -5.446, 5.768], [-5.808, -9.6, 5.77], [-3.85, -6.91, 7.621], [-3.896, -1.369, 7.722], [-7.717, -1.391, 7.765], [-7.767, -6.79, 7.774], [-5.844, -8.169, 7.636], [-5.786, -2.759, 7.752], [-1.948, -2.734, 7.836], [-9.66, -8.243, 7.83], [-5.857, -9.692, 9.451], [-3.804, -5.578, 9.505], [-4.052, 0.098, 9.563], [-7.682, 0.041, 9.658], [-5.704, -4.169, 9.671], [-7.756, -5.4, 9.726], [-1.981, -4.031, 9.855], [-9.744, -9.401, 9.92], [-5.916, -8.231, 11.211], [-4.327, -3.626, 11.566], [-2.135, -2.507, 11.505], [-3.957, -6.887, 11.543], [-7.847, -6.84, 11.613], [-4.017, -1.208, 11.516], [-7.882, -1.35, 11.561], [-9.784, -8.361, 12.555], [-5.916, -10.78, 12.783], [-5.897, -6.113, 13.299], [-5.963, -1.877, 13.25], [-11.064, -10.574, 12.897], [-7.221, -8.508, 13.156], [-4.612, -8.502, 13.162], [-2.084, -4.046, 13.611], [-8.55, -10.57, 12.937], [-7.214, -4.071, 13.795], [-3.32, -6.262, 13.581], [-8.514, -6.256, 13.628], [-8.523, -1.985, 13.587], [-3.368, -1.913, 13.58], [-4.627, -4.079, 13.816], [-4.684, -10.342, 14.988], [-7.19, -10.344, 14.989], [-8.527, -8.141, 15.314], [-9.813, -10.282, 15.103], [-3.35, -8.131, 15.317], [-5.938, -8.135, 15.356], [-4.66, -5.934, 15.673], [-7.212, -1.483, 15.587], [-4.686, -1.497, 15.581], [-8.515, -3.696, 15.893], [-7.216, -5.953, 15.701], [-5.966, -3.718, 15.848], [-9.816, -5.884, 15.72], [-3.394, -3.694, 15.934], [-2.08, -1.564, 15.617], [-5.94, -10.194, 17.418], [-5.944, -1.435, 17.796], [-2.073, -3.633, 18.061], [-5.942, -5.819, 17.936], [-9.81, -8.055, 17.611], [-11.121, -10.22, 17.251], [-3.377, -1.42, 17.831], [-7.245, -3.611, 18.155], [-3.37, -5.83, 17.964], [-7.25, -8.002, 17.586], [-8.5, -10.222, 17.246], [-0.774, -1.417, 17.834], [-4.647, -3.613, 18.17], [-8.516, -5.833, 17.966], [-4.63, -7.996, 17.58], [-2.076, -1.412, 20.038], [-5.948, -3.582, 20.301], [-9.816, -5.763, 20.17], [-5.945, -7.974, 19.865], [-9.808, -10.152, 19.664], [-7.24, -1.383, 20.076], [-3.377, -3.574, 20.408], [-7.243, -5.786, 20.219], [-3.376, -7.96, 19.867], [-7.245, -10.175, 19.521], [-4.643, -1.386, 20.074], [-8.515, -3.574, 20.401], [-4.648, -5.786, 20.22], [-8.508, -7.962, 19.872], [-4.634, -10.174, 19.526]]}, "structure_relaxed_in_r2scan": {"lattice_angstrom": [[-7.738, 0.0, 0.0], [-3.869, -10.944, 0.0], [1.571, -3.526, 39.977]], "species": ["Ta", "Ta", "Ni", "Ni", "Ni", "Ta", "Ta", "Ta", "Ni", "Ni", "Ni", "Ni", "Ni", "Ni", "Ni", "Ni", "Ni", "Ni", "Ni", "Ni", "Al", "Ni", "Ni", "Ni", "Ni", "Ta", "Ta", "Ni", "Ta", "Ta", "P", "P", "P", "P", "Al", "Ni", "Ni", "Al", "Al", "P", "Al", "Al", "Al", "P", "P", "Al", "P", "P", "P", "P", "P", "Al", "Al", "Al", "Al", "Al", "Al", "Al", "Al", "P", "P", "P", "P", "Al", "P", "Al", "P", "Al", "P", "Al", "P", "Al", "P", "Al", "P", "Al", "P", "Al", "P", "Al", "P", "Al", "P", "Al", "P", "Al", "P", "Al", "P", "Al", "P", "Al", "P", "Al", "P", "Al", "P", "Al", "P", "Al", "P", "Al", "P", "Al", "P", "Al", "P", "Al", "P", "Al", "P", "Al", "P", "Al", "P", "Al", "P", "Al", "P", "P", "P", "P", "P", "Al", "Al", "Al", "Al", "P", "Al", "Al", "Al", "P", "Al", "P", "P", "Al", "Al", "Ni", "P", "P", "P", "P", "Ta", "Ta", "Ta", "Ta", "Ni", "Ni", "Ni", "Al", "Ni", "Ni", "Ni", "Ni", "Ni", "Ni", "Ni", "Ni", "Ni", "Ni", "Ta", "Ni", "Ta", "Ni", "Ni", "Ni", "Ni", "Ni", "Ta", "Ta", "Ni", "Ta", "Ta", "Ta", "Ta", "Ta", "Ta", "Ni", "Ni", "Ni", "Ni", "Ni", "Ni", "Ni", "Ni", "Ni", "Ni", "Ta", "Ta", "Ta", "Ta", "Ta", "Ni", "Ni", "Ni", "Ni", "Ni", "Ni", "Ni", "Ni", "Ni", "Ni"], "cartesian_positions_angstrom": [[-3.64, -4.534, -17.844], [-3.638, -8.859, -17.702], [-2.348, -6.705, -18.066], [-6.243, -8.898, -17.664], [-6.241, -4.467, -17.812], [-7.48, -6.675, -18.007], [-7.52, -2.295, -17.589], [-7.516, -11.074, -17.465], [-8.781, -4.498, -17.793], [-8.776, -8.865, -17.67], [-4.912, -2.313, -17.514], [-4.908, -11.064, -17.311], [-2.39, -2.323, -17.536], [-4.923, -6.705, -18.072], [-10.139, -11.067, -17.321], [-4.944, -8.732, -15.607], [-4.95, -4.542, -15.738], [-10.061, -8.715, -15.583], [-8.784, -6.661, -15.978], [-2.358, -4.572, -15.699], [-3.665, -6.646, -15.78], [-6.219, -2.196, -15.42], [-2.394, -0.134, -15.258], [-4.922, -0.117, -15.286], [-1.104, -2.241, -15.439], [-7.502, -4.55, -15.475], [-3.67, -2.405, -15.238], [-6.222, -6.655, -15.961], [-7.513, -8.743, -15.398], [-3.659, -10.864, -15.061], [-5.585, -3.757, -13.724], [-5.602, -9.504, -13.631], [-9.566, -9.633, -13.592], [-1.868, -3.704, -13.682], [-7.562, -2.386, -13.542], [-3.706, -5.139, -13.593], [-3.485, -8.034, -13.515], [-9.323, -6.324, -13.74], [-3.682, 0.048, -13.282], [-3.939, -6.589, -11.872], [-5.835, -8.049, -11.778], [-9.752, -8.217, -11.574], [-5.645, -2.79, -11.509], [-7.881, -6.791, -11.786], [-3.761, -1.369, -11.447], [-1.851, -2.744, -11.48], [-7.615, -1.411, -11.484], [-5.794, -9.452, -9.777], [-5.77, -4.206, -9.662], [-9.68, -9.56, -9.65], [-1.925, -4.157, -9.633], [-3.824, -5.55, -9.732], [-7.754, -5.524, -9.765], [-3.828, 0.081, -9.605], [-7.76, 0.087, -9.649], [-5.802, -2.746, -7.77], [-1.934, -2.739, -7.729], [-5.792, -8.201, -7.76], [-9.659, -8.2, -7.715], [-3.865, -1.358, -7.727], [-3.853, -6.85, -7.752], [-7.744, -1.359, -7.766], [-7.725, -6.838, -7.774], [-7.73, -5.478, -5.821], [-9.669, -9.582, -5.798], [-3.869, -5.47, -5.814], [-5.799, -9.572, -5.821], [-3.863, 0.001, -5.79], [-5.803, -4.095, -5.817], [0.001, -0.006, -5.807], [-1.929, -4.108, -5.802], [-5.804, -2.736, -3.869], [-7.738, -6.84, -3.869], [-1.935, -2.736, -3.869], [-3.869, -6.84, -3.869], [-5.804, -8.208, -3.869], [-3.869, -1.368, -3.869], [-9.673, -8.208, -3.869], [-7.738, -1.368, -3.869], [-3.869, 0.0, -1.935], [-5.804, -4.104, -1.935], [0.0, 0.0, -1.935], [-1.935, -4.104, -1.935], [-3.869, -5.472, -1.935], [-5.804, -9.576, -1.935], [-7.738, -5.472, -1.935], [-9.673, -9.576, -1.935], [-5.804, -8.208, 0.0], [-3.869, -1.368, 0.0], [-9.673, -8.208, 0.0], [-7.738, -1.368, 0.0], [-1.935, -2.736, 0.0], [-3.869, -6.84, 0.0], [-5.804, -2.736, 0.0], [-7.738, -6.84, 0.0], [-3.869, -5.472, 1.935], [-5.804, -9.576, 1.935], [-7.738, -5.472, 1.935], [-9.673, -9.576, 1.935], [0.0, 0.0, 1.935], [-1.935, -4.104, 1.935], [-3.869, 0.0, 1.935], [-5.804, -4.104, 1.935], [-1.935, -2.736, 3.869], [-3.869, -6.84, 3.869], [-5.804, -2.736, 3.869], [-7.738, -6.84, 3.869], [-9.673, -8.208, 3.869], [-7.738, -1.368, 3.869], [-5.804, -8.208, 3.869], [-3.869, -1.368, 3.869], [0.018, -0.002, 5.817], [-1.938, -4.059, 5.842], [-3.88, 0.007, 5.789], [-5.811, -4.104, 5.804], [-7.76, -5.454, 5.809], [-9.662, -9.553, 5.847], [-3.857, -5.44, 5.774], [-5.806, -9.58, 5.778], [-3.846, -6.876, 7.64], [-3.891, -1.35, 7.719], [-7.713, -1.377, 7.751], [-7.76, -6.752, 7.788], [-5.842, -8.141, 7.655], [-5.779, -2.747, 7.754], [-1.945, -2.71, 7.834], [-9.652, -8.211, 7.845], [-5.85, -9.66, 9.457], [-3.802, -5.537, 9.531], [-4.048, 0.135, 9.546], [-7.67, 0.077, 9.625], [-5.695, -4.115, 9.707], [-7.752, -5.355, 9.754], [-1.984, -3.969, 9.873], [-9.74, -9.37, 9.924], [-5.911, -8.193, 11.207], [-4.284, -3.454, 11.529], [-2.103, -2.41, 11.495], [-3.947, -6.874, 11.527], [-7.864, -6.848, 11.585], [-3.997, -1.04, 11.579], [-7.86, -1.167, 11.598], [-9.791, -8.334, 12.582], [-5.915, -10.71, 12.918], [-5.928, -6.074, 13.278], [-5.98, -1.796, 13.264], [-11.073, -10.481, 13.095], [-7.206, -8.45, 13.177], [-4.646, -8.417, 13.192], [-2.071, -4.008, 13.588], [-8.541, -10.503, 13.114], [-7.223, -4.017, 13.752], [-3.348, -6.171, 13.544], [-8.515, -6.192, 13.591], [-8.52, -1.948, 13.576], [-3.377, -1.918, 13.564], [-4.639, -4.043, 13.754], [-4.689, -10.332, 15.142], [-7.192, -10.328, 15.154], [-8.544, -8.145, 15.258], [-9.817, -10.308, 15.246], [-3.327, -8.126, 15.248], [-5.937, -8.16, 15.365], [-4.666, -5.953, 15.632], [-7.216, -1.519, 15.586], [-4.688, -1.539, 15.575], [-8.527, -3.734, 15.864], [-7.212, -5.98, 15.649], [-5.966, -3.754, 15.792], [-9.817, -5.926, 15.675], [-3.376, -3.724, 15.865], [-2.082, -1.588, 15.61], [-5.944, -10.262, 17.524], [-5.946, -1.51, 17.801], [-2.082, -3.701, 18.02], [-5.941, -5.888, 17.891], [-9.809, -8.096, 17.61], [-11.113, -10.278, 17.412], [-3.379, -1.506, 17.832], [-7.241, -3.697, 18.104], [-3.373, -5.893, 17.922], [-7.243, -8.069, 17.586], [-8.508, -10.276, 17.407], [-0.775, -1.509, 17.826], [-4.652, -3.698, 18.107], [-8.514, -5.89, 17.924], [-4.631, -8.069, 17.574], [-2.071, -1.484, 20.039], [-5.945, -3.66, 20.26], [-9.818, -5.85, 20.15], [-5.943, -8.048, 19.886], [-9.804, -10.224, 19.765], [-7.242, -1.458, 20.058], [-3.384, -3.653, 20.364], [-7.245, -5.859, 20.188], [-3.373, -8.034, 19.865], [-7.236, -10.238, 19.669], [-4.642, -1.462, 20.046], [-8.511, -3.658, 20.357], [-4.648, -5.856, 20.182], [-8.509, -8.028, 19.852], [-4.64, -10.231, 19.661]]}}, {"contact_face": "(110)", "contact_strains_percent": [0.2, -2.9], "area_angstrom2": 84.7, "formula": "Al60Ni63P60Ta30", "electron_barrier_eV": 0.54, "hole_barrier_eV": 1.72, "interface_energy_J_per_m2": 0.96, "rough_electron_barriers_at_the_semiconductors_upper_and_lower_faces_from_the_field_in_its_middle_eV": [0.49, 0.59], "k_mesh": [4, 2, 1], "largest_force_eV_per_angstrom": 0.076, "relaxation_settled": true, "thickest_mixed_layer_angstrom": 0.4, "contact_atoms": 93, "contact_atoms_over_3.6_angstrom_from_the_semiconductors": 60, "structure_from_the_learned_potential": {"lattice_angstrom": [[-7.738, 0.0, 0.0], [-3.869, -10.944, 0.0], [-1.838, 1.028, 42.529]], "species": ["Ni", "Ni", "Ta", "Ta", "Ni", "Ta", "Ni", "Ni", "Ta", "Ta", "Ni", "Ni", "Ni", "Ni", "Ni", "Ni", "Ni", "Ni", "Ta", "Ni", "Ni", "Ni", "Ni", "Ta", "Ta", "Ni", "Ni", "Ta", "Ta", "Ni", "P", "P", "P", "Al", "Al", "Al", "Al", "Ni", "P", "Al", "Al", "P", "P", "Al", "P", "P", "Al", "P", "P", "P", "Al", "Al", "Al", "Al", "P", "Al", "Al", "Al", "Al", "P", "P", "P", "P", "Al", "P", "Al", "P", "Al", "P", "Al", "P", "Al", "P", "Al", "P", "Al", "P", "Al", "P", "Al", "P", "Al", "P", "Al", "P", "Al", "P", "Al", "P", "Al", "P", "Al", "P", "Al", "P", "Al", "P", "Al", "P", "Al", "P", "Al", "P", "Al", "P", "Al", "P", "Al", "P", "Al", "P", "Al", "P", "Al", "P", "Al", "P", "Al", "P", "P", "P", "P", "P", "Al", "Al", "Al", "Al", "P", "Al", "Al", "Al", "Al", "P", "P", "P", "Al", "P", "P", "P", "Al", "P", "Al", "Al", "P", "Ni", "Ni", "Al", "Al", "Al", "Al", "P", "P", "P", "Ni", "Ta", "Ta", "Ni", "Ni", "Ta", "Ta", "Ni", "Ni", "Ni", "Ni", "Ta", "Ni", "Ni", "Ni", "Ni", "Ni", "Ni", "Ni", "Ni", "Ni", "Ta", "Ta", "Ni", "Ni", "Ta", "Ta", "Ta", "Ni", "Ni", "Ta", "Ta", "Ta", "Ta", "Ta", "Ni", "Ni", "Ni", "Ni", "Ni", "Ni", "Ni", "Ni", "Ni", "Ni", "Ta", "Ta", "Ta", "Ta", "Ta", "Ni", "Ni", "Ni", "Ni", "Ni", "Ni", "Ni", "Ni", "Ni", "Ni"], "cartesian_positions_angstrom": [[-2.629, -0.558, -18.089], [-9.122, -7.1, -18.011], [-7.788, -4.904, -17.958], [-3.948, -7.163, -17.962], [-2.612, -4.911, -17.917], [-7.763, -0.561, -17.901], [-5.215, -9.308, -18.001], [-10.325, -9.3, -17.906], [-3.91, -2.746, -17.916], [-7.797, -9.286, -17.822], [-5.191, -4.963, -17.811], [-6.471, -2.728, -17.846], [-1.35, -2.726, -17.773], [-5.191, -0.577, -17.719], [-6.544, -7.112, -17.728], [-8.368, -6.106, -15.87], [-3.265, -6.041, -15.856], [-10.957, -10.398, -15.782], [-5.863, -10.455, -15.796], [-7.166, -3.85, -15.729], [-3.3, -1.604, -15.77], [-8.496, -10.364, -15.61], [-4.519, -3.831, -15.636], [-9.742, -8.139, -15.662], [-5.825, -6.033, -15.616], [-0.689, -1.612, -15.607], [-4.597, -8.223, -15.663], [-1.968, -3.847, -15.556], [-5.864, -1.702, -15.525], [-7.138, -8.224, -15.384], [-5.813, -4.041, -13.769], [-5.801, -9.192, -13.704], [-9.716, -9.79, -13.694], [-0.176, -0.183, -13.645], [-3.672, -0.205, -13.637], [-3.698, -5.493, -13.633], [-7.857, -5.55, -13.629], [-7.663, -2.769, -13.452], [-1.878, -4.043, -13.115], [-9.656, -8.282, -11.74], [-5.804, -2.76, -11.667], [-3.817, -6.837, -11.657], [-7.75, -6.864, -11.634], [-5.781, -8.139, -11.601], [-3.88, -1.361, -11.593], [-7.754, -1.335, -11.574], [-1.939, -2.644, -11.315], [-5.799, -4.126, -9.736], [-9.664, -9.544, -9.717], [-5.794, -9.576, -9.716], [-3.848, -5.485, -9.687], [-7.741, -5.498, -9.684], [-3.88, 0.022, -9.67], [-7.711, 0.037, -9.63], [-1.922, -4.13, -9.532], [-5.794, -2.748, -7.771], [-5.799, -8.219, -7.744], [-9.668, -8.19, -7.753], [-1.931, -2.724, -7.657], [-3.868, -1.361, -7.747], [-3.874, -6.842, -7.752], [-7.723, -6.844, -7.744], [-7.724, -1.368, -7.736], [-7.728, -5.475, -5.8], [-9.67, -9.564, -5.822], [-3.874, -5.477, -5.802], [-5.8, -9.583, -5.814], [-3.875, 0.004, -5.799], [-5.8, -4.099, -5.826], [0.012, 0.006, -5.794], [-1.931, -4.118, -5.772], [-5.804, -2.736, -3.869], [-7.738, -6.84, -3.869], [-1.935, -2.736, -3.869], [-3.869, -6.84, -3.869], [-5.804, -8.208, -3.869], [-3.869, -1.368, -3.869], [-9.673, -8.208, -3.869], [-7.738, -1.368, -3.869], [-3.869, 0.0, -1.935], [-5.804, -4.104, -1.935], [0.0, 0.0, -1.935], [-1.935, -4.104, -1.935], [-3.869, -5.472, -1.935], [-5.804, -9.576, -1.935], [-7.738, -5.472, -1.935], [-9.673, -9.576, -1.935], [-5.804, -8.208, 0.0], [-3.869, -1.368, 0.0], [-9.673, -8.208, 0.0], [-7.738, -1.368, 0.0], [-1.935, -2.736, 0.0], [-3.869, -6.84, 0.0], [-5.804, -2.736, 0.0], [-7.738, -6.84, 0.0], [-3.869, -5.472, 1.935], [-5.804, -9.576, 1.935], [-7.738, -5.472, 1.935], [-9.673, -9.576, 1.935], [0.0, 0.0, 1.935], [-1.935, -4.104, 1.935], [-3.869, 0.0, 1.935], [-5.804, -4.104, 1.935], [-1.935, -2.736, 3.869], [-3.869, -6.84, 3.869], [-5.804, -2.736, 3.869], [-7.738, -6.84, 3.869], [-9.673, -8.208, 3.869], [-7.738, -1.368, 3.869], [-5.804, -8.208, 3.869], [-3.869, -1.368, 3.869], [0.005, 0.002, 5.796], [-1.938, -4.124, 5.769], [-3.882, 0.001, 5.797], [-5.807, -4.106, 5.823], [-7.736, -5.482, 5.804], [-9.676, -9.568, 5.823], [-3.88, -5.481, 5.802], [-5.808, -9.587, 5.814], [-7.736, -1.376, 7.738], [-7.736, -6.852, 7.752], [-3.885, -6.853, 7.747], [-3.884, -1.378, 7.74], [-1.94, -2.735, 7.654], [-9.679, -8.2, 7.756], [-5.812, -8.226, 7.744], [-5.811, -2.763, 7.771], [-1.942, -4.138, 9.53], [-7.732, 0.024, 9.634], [-3.899, 0.019, 9.64], [-3.866, -5.5, 9.682], [-7.762, -5.503, 9.692], [-5.817, -9.586, 9.717], [-9.683, -9.557, 9.726], [-5.814, -4.142, 9.733], [-1.931, -2.628, 11.29], [-7.743, -1.335, 11.587], [-3.881, -1.364, 11.588], [-3.852, -6.868, 11.633], [-5.826, -8.149, 11.602], [-7.792, -6.856, 11.653], [-5.818, -2.778, 11.656], [-9.683, -8.3, 11.755], [-1.955, -4.047, 13.082], [-7.723, -2.826, 13.419], [-3.931, -2.819, 13.486], [-3.788, -5.515, 13.592], [-7.904, -5.571, 13.672], [-0.179, -0.188, 13.655], [-3.713, -0.221, 13.646], [-9.718, -9.805, 13.713], [-5.819, -9.219, 13.69], [-5.848, -4.029, 13.788], [-7.113, -8.221, 15.396], [-5.832, -1.703, 15.453], [-1.957, -3.851, 15.527], [-4.579, -8.226, 15.596], [-0.655, -1.623, 15.613], [-5.803, -6.04, 15.639], [-9.702, -8.156, 15.697], [-3.287, -1.621, 15.71], [-7.172, -3.854, 15.702], [-8.48, -10.352, 15.642], [-4.524, -3.841, 15.717], [-5.834, -10.473, 15.779], [-10.95, -10.395, 15.804], [-3.261, -6.061, 15.796], [-8.379, -6.107, 15.903], [-5.084, -0.65, 17.691], [-6.442, -7.174, 17.74], [-6.34, -2.801, 17.781], [-1.214, -2.802, 17.777], [-5.066, -5.035, 17.856], [-10.223, -9.376, 17.963], [-7.706, -9.338, 17.829], [-7.662, -0.624, 17.911], [-5.106, -9.378, 17.926], [-2.473, -4.987, 17.831], [-3.801, -2.806, 17.916], [-3.85, -7.225, 17.92], [-7.68, -4.964, 17.972], [-9.005, -7.174, 18.078], [-2.515, -0.632, 18.023], [-9.638, -8.284, 20.218], [-5.764, -6.079, 20.104], [-1.893, -3.879, 20.11], [-5.77, -1.713, 20.08], [-5.77, -10.457, 20.169], [-10.927, -10.46, 20.22], [-7.069, -8.262, 20.009], [-3.179, -6.083, 20.061], [-7.059, -3.882, 20.168], [-3.21, -1.702, 20.234], [-8.364, -1.692, 20.1], [-8.357, -10.463, 19.965], [-4.489, -8.264, 20.169], [-8.347, -6.078, 20.291], [-4.478, -3.894, 20.142], [-7.694, -9.371, 22.313], [-3.817, -7.188, 22.359], [-7.685, -4.987, 22.435], [-3.826, -2.804, 22.4], [-7.687, -0.62, 22.416], [-5.116, -0.62, 22.229], [-5.117, -9.376, 22.408], [-8.974, -7.186, 22.533], [-5.099, -5.008, 22.375], [-1.238, -2.797, 22.349], [-6.395, -2.805, 22.401], [-2.541, -0.619, 22.469], [-10.269, -9.383, 22.536], [-6.405, -7.184, 22.266], [-2.51, -4.997, 22.289]]}, "structure_relaxed_in_r2scan": {"lattice_angstrom": [[-7.738, 0.0, 0.0], [-3.869, -10.944, 0.0], [-1.854, 1.046, 42.564]], "species": ["Ni", "Ni", "Ta", "Ta", "Ni", "Ta", "Ni", "Ni", "Ta", "Ta", "Ni", "Ni", "Ni", "Ni", "Ni", "Ni", "Ni", "Ni", "Ta", "Ni", "Ni", "Ni", "Ni", "Ta", "Ta", "Ni", "Ni", "Ta", "Ta", "Ni", "P", "P", "P", "Al", "Al", "Al", "Al", "Ni", "P", "Al", "Al", "P", "P", "Al", "P", "P", "Al", "P", "P", "P", "Al", "Al", "Al", "Al", "P", "Al", "Al", "Al", "Al", "P", "P", "P", "P", "Al", "P", "Al", "P", "Al", "P", "Al", "P", "Al", "P", "Al", "P", "Al", "P", "Al", "P", "Al", "P", "Al", "P", "Al", "P", "Al", "P", "Al", "P", "Al", "P", "Al", "P", "Al", "P", "Al", "P", "Al", "P", "Al", "P", "Al", "P", "Al", "P", "Al", "P", "Al", "P", "Al", "P", "Al", "P", "Al", "P", "Al", "P", "Al", "P", "P", "P", "P", "P", "Al", "Al", "Al", "Al", "P", "Al", "Al", "Al", "Al", "P", "P", "P", "Al", "P", "P", "P", "Al", "P", "Al", "Al", "P", "Ni", "Ni", "Al", "Al", "Al", "Al", "P", "P", "P", "Ni", "Ta", "Ta", "Ni", "Ni", "Ta", "Ta", "Ni", "Ni", "Ni", "Ni", "Ta", "Ni", "Ni", "Ni", "Ni", "Ni", "Ni", "Ni", "Ni", "Ni", "Ta", "Ta", "Ni", "Ni", "Ta", "Ta", "Ta", "Ni", "Ni", "Ta", "Ta", "Ta", "Ta", "Ta", "Ni", "Ni", "Ni", "Ni", "Ni", "Ni", "Ni", "Ni", "Ni", "Ni", "Ta", "Ta", "Ta", "Ta", "Ta", "Ni", "Ni", "Ni", "Ni", "Ni", "Ni", "Ni", "Ni", "Ni", "Ni"], "cartesian_positions_angstrom": [[-2.592, -0.566, -18.052], [-9.106, -7.104, -18.022], [-7.778, -4.903, -17.986], [-3.926, -7.146, -17.969], [-2.583, -4.916, -17.878], [-7.741, -0.571, -17.906], [-5.191, -9.316, -17.999], [-10.32, -9.297, -17.883], [-3.88, -2.751, -17.916], [-7.784, -9.287, -17.847], [-5.174, -4.963, -17.834], [-6.445, -2.732, -17.915], [-1.329, -2.73, -17.776], [-5.167, -0.579, -17.792], [-6.533, -7.108, -17.779], [-8.384, -6.08, -15.884], [-3.265, -6.035, -15.829], [-10.952, -10.391, -15.788], [-5.86, -10.44, -15.81], [-7.146, -3.824, -15.802], [-3.284, -1.616, -15.744], [-8.481, -10.37, -15.652], [-4.513, -3.828, -15.686], [-9.722, -8.124, -15.68], [-5.826, -6.04, -15.631], [-0.686, -1.599, -15.636], [-4.584, -8.221, -15.767], [-1.95, -3.834, -15.527], [-5.841, -1.691, -15.577], [-7.116, -8.189, -15.382], [-5.817, -4.081, -13.814], [-5.848, -9.232, -13.676], [-9.73, -9.785, -13.718], [-0.18, -0.159, -13.658], [-3.697, -0.16, -13.627], [-3.725, -5.408, -13.612], [-7.834, -5.636, -13.644], [-7.558, -2.737, -13.5], [-1.808, -4.072, -13.099], [-9.668, -8.28, -11.764], [-5.82, -2.774, -11.714], [-3.827, -6.817, -11.676], [-7.757, -6.87, -11.614], [-5.782, -8.14, -11.594], [-3.908, -1.36, -11.608], [-7.785, -1.344, -11.598], [-1.973, -2.644, -11.318], [-5.813, -4.117, -9.748], [-9.674, -9.542, -9.732], [-5.794, -9.583, -9.71], [-3.868, -5.489, -9.702], [-7.754, -5.49, -9.69], [-3.889, 0.023, -9.688], [-7.71, 0.023, -9.667], [-1.943, -4.128, -9.528], [-5.802, -2.75, -7.784], [-5.806, -8.226, -7.751], [-9.676, -8.194, -7.769], [-1.94, -2.719, -7.664], [-3.879, -1.356, -7.751], [-3.883, -6.845, -7.754], [-7.731, -6.844, -7.744], [-7.73, -1.367, -7.746], [-7.731, -5.476, -5.808], [-9.675, -9.562, -5.822], [-3.878, -5.479, -5.812], [-5.805, -9.584, -5.808], [-3.88, 0.002, -5.807], [-5.803, -4.097, -5.823], [0.009, 0.001, -5.807], [-1.937, -4.118, -5.771], [-5.804, -2.736, -3.869], [-7.738, -6.84, -3.869], [-1.935, -2.736, -3.869], [-3.869, -6.84, -3.869], [-5.804, -8.208, -3.869], [-3.869, -1.368, -3.869], [-9.673, -8.208, -3.869], [-7.738, -1.368, -3.869], [-3.869, 0.0, -1.935], [-5.804, -4.104, -1.935], [0.0, 0.0, -1.935], [-1.935, -4.104, -1.935], [-3.869, -5.472, -1.935], [-5.804, -9.576, -1.935], [-7.738, -5.472, -1.935], [-9.673, -9.576, -1.935], [-5.804, -8.208, 0.0], [-3.869, -1.368, 0.0], [-9.673, -8.208, 0.0], [-7.738, -1.368, 0.0], [-1.935, -2.736, 0.0], [-3.869, -6.84, 0.0], [-5.804, -2.736, 0.0], [-7.738, -6.84, 0.0], [-3.869, -5.472, 1.935], [-5.804, -9.576, 1.935], [-7.738, -5.472, 1.935], [-9.673, -9.576, 1.935], [0.0, 0.0, 1.935], [-1.935, -4.104, 1.935], [-3.869, 0.0, 1.935], [-5.804, -4.104, 1.935], [-1.935, -2.736, 3.869], [-3.869, -6.84, 3.869], [-5.804, -2.736, 3.869], [-7.738, -6.84, 3.869], [-9.673, -8.208, 3.869], [-7.738, -1.368, 3.869], [-5.804, -8.208, 3.869], [-3.869, -1.368, 3.869], [0.006, -0.002, 5.806], [-1.939, -4.124, 5.765], [-3.883, -0.001, 5.805], [-5.807, -4.103, 5.822], [-7.734, -5.483, 5.81], [-9.677, -9.565, 5.822], [-3.881, -5.484, 5.812], [-5.807, -9.588, 5.807], [-7.737, -1.373, 7.744], [-7.733, -6.854, 7.747], [-3.886, -6.855, 7.751], [-3.886, -1.371, 7.744], [-1.943, -2.729, 7.655], [-9.678, -8.204, 7.772], [-5.811, -8.234, 7.749], [-5.81, -2.761, 7.784], [-1.944, -4.145, 9.514], [-7.727, 0.016, 9.663], [-3.9, 0.012, 9.668], [-3.873, -5.502, 9.698], [-7.756, -5.502, 9.694], [-5.815, -9.592, 9.71], [-9.683, -9.558, 9.737], [-5.814, -4.13, 9.746], [-1.923, -2.639, 11.276], [-7.745, -1.346, 11.598], [-3.868, -1.379, 11.594], [-3.856, -6.861, 11.648], [-5.825, -8.158, 11.602], [-7.791, -6.86, 11.639], [-5.813, -2.795, 11.714], [-9.682, -8.306, 11.777], [-1.916, -4.078, 13.055], [-7.664, -2.831, 13.452], [-3.983, -2.858, 13.511], [-3.775, -5.483, 13.585], [-7.878, -5.624, 13.677], [-0.161, -0.178, 13.66], [-3.701, -0.229, 13.643], [-9.707, -9.828, 13.724], [-5.846, -9.27, 13.671], [-5.86, -4.052, 13.858], [-7.081, -8.201, 15.397], [-5.795, -1.698, 15.503], [-1.924, -3.849, 15.497], [-4.554, -8.238, 15.72], [-0.627, -1.613, 15.616], [-5.794, -6.05, 15.636], [-9.676, -8.158, 15.691], [-3.237, -1.637, 15.708], [-7.15, -3.828, 15.768], [-8.441, -10.371, 15.666], [-4.489, -3.855, 15.753], [-5.817, -10.463, 15.802], [-10.917, -10.403, 15.805], [-3.234, -6.069, 15.782], [-8.369, -6.1, 15.903], [-5.099, -0.622, 17.745], [-6.466, -7.145, 17.788], [-6.361, -2.774, 17.849], [-1.24, -2.773, 17.73], [-5.095, -5.009, 17.863], [-10.255, -9.342, 17.931], [-7.72, -9.319, 17.846], [-7.67, -0.61, 17.91], [-5.124, -9.358, 17.956], [-2.496, -4.96, 17.817], [-3.809, -2.782, 17.917], [-3.858, -7.186, 17.929], [-7.703, -4.939, 17.989], [-9.035, -7.145, 18.056], [-2.529, -0.607, 18.019], [-9.633, -8.266, 20.217], [-5.768, -6.068, 20.124], [-1.898, -3.868, 20.117], [-5.764, -1.692, 20.114], [-5.767, -10.446, 20.196], [-10.926, -10.44, 20.192], [-7.055, -8.251, 20.052], [-3.187, -6.06, 20.097], [-7.048, -3.87, 20.201], [-3.196, -1.685, 20.237], [-8.356, -1.693, 20.106], [-8.343, -10.456, 20.015], [-4.477, -8.262, 20.183], [-8.344, -6.076, 20.276], [-4.484, -3.876, 20.139], [-7.697, -9.356, 22.342], [-3.822, -7.171, 22.377], [-7.69, -4.973, 22.445], [-3.831, -2.792, 22.418], [-7.683, -0.598, 22.412], [-5.114, -0.597, 22.289], [-5.118, -9.352, 22.447], [-8.978, -7.166, 22.524], [-5.104, -4.977, 22.374], [-1.238, -2.779, 22.35], [-6.41, -2.783, 22.427], [-2.539, -0.613, 22.479], [-10.271, -9.364, 22.516], [-6.41, -7.171, 22.312], [-2.512, -4.99, 22.311]]}}, {"contact_face": "(001)", "contact_strains_percent": [0.4, -5.3], "area_angstrom2": 84.7, "formula": "Al56Ni74P57Ta27", "electron_barrier_eV": 0.63, "hole_barrier_eV": 1.62, "interface_energy_J_per_m2": 1.18, "k_mesh": [4, 4, 1], "largest_force_eV_per_angstrom": 0.031, "relaxation_settled": true, "thickest_mixed_layer_angstrom": 1.3, "contact_atoms": 101, "contact_atoms_over_3.6_angstrom_from_the_semiconductors": 63, "structure_from_the_learned_potential": {"lattice_angstrom": [[7.738, 5.472, 0.0], [-7.738, 5.472, 0.0], [-0.844, -1.344, 41.201]], "species": ["Ta", "Ta", "Ta", "Ta", "Ta", "Ta", "Ta", "Ta", "Ta", "Ni", "Ni", "Ni", "Ni", "Ni", "Ni", "Ni", "Ni", "Ni", "Ni", "Ni", "Ni", "Ni", "Ni", "Ni", "Ni", "Ni", "Ni", "P", "P", "P", "P", "P", "Al", "Al", "Al", "Al", "Ni", "Al", "Al", "P", "Al", "P", "P", "P", "Al", "P", "P", "P", "Al", "P", "Al", "Al", "Al", "Al", "Al", "Al", "Al", "P", "P", "P", "P", "Al", "P", "Al", "P", "Al", "P", "Al", "P", "Al", "P", "Al", "P", "Al", "P", "Al", "P", "Al", "P", "Al", "P", "Al", "P", "Al", "P", "Al", "P", "Al", "P", "Al", "P", "Al", "P", "Al", "P", "Al", "P", "Al", "P", "Al", "P", "Al", "P", "Al", "P", "Al", "P", "Al", "P", "Al", "P", "Al", "P", "Al", "P", "Al", "P", "P", "P", "Al", "P", "Al", "P", "Al", "Al", "P", "P", "Al", "P", "Al", "Al", "Al", "P", "Al", "Al", "Al", "Ni", "Al", "P", "P", "P", "P", "Ni", "Ni", "Ni", "Ni", "Ni", "Ni", "Ni", "Ni", "Ni", "Ni", "Ni", "Ni", "Ni", "Ni", "Ni", "Ni", "Ni", "Ni", "Ta", "Ta", "Ta", "Ta", "Ta", "Ta", "Ta", "Ta", "Ta", "Ni", "Ni", "Ni", "Ni", "Ni", "Ni", "Ni", "Ni", "Ni", "Ni", "Ni", "Ni", "Ni", "Ni", "Ni", "Ni", "Ni", "Ni", "Ta", "Ta", "Ta", "Ta", "Ta", "Ta", "Ta", "Ta", "Ta", "Ni", "Ni", "Ni", "Ni", "Ni", "Ni", "Ni", "Ni", "Ni", "Ni", "Ni", "Ni", "Ni", "Ni", "Ni", "Ni", "Ni", "Ni"], "cartesian_positions_angstrom": [[1.49, 4.076, -17.748], [-5.432, 5.324, -17.754], [5.775, 4.682, -17.738], [0.543, 8.328, -17.701], [-1.161, 5.914, -17.697], [3.134, 6.544, -17.687], [-0.327, 1.66, -17.688], [-3.778, 7.736, -17.694], [-2.836, 3.467, -17.695], [1.0, 6.097, -16.404], [1.764, 1.934, -16.405], [5.263, 6.722, -16.371], [-0.592, 3.856, -16.381], [-1.717, 8.075, -16.37], [0.223, 10.446, -16.375], [-3.288, 5.548, -16.374], [3.699, 4.458, -16.366], [2.68, 8.779, -16.37], [-2.631, 3.373, -15.091], [1.64, 3.996, -15.026], [0.407, 8.127, -15.013], [-1.202, 6.039, -14.958], [-5.415, 5.493, -14.96], [-3.878, 7.653, -14.956], [3.046, 6.692, -14.952], [5.886, 4.727, -14.952], [-0.347, 1.654, -14.913], [2.342, 8.9, -14.233], [0.975, 5.976, -14.214], [-1.834, 8.063, -14.102], [5.3, 6.755, -14.108], [1.754, 1.959, -14.012], [-0.561, 3.969, -13.862], [3.732, 4.554, -13.856], [-3.28, 5.37, -13.823], [0.246, 10.452, -13.804], [3.932, 8.077, -12.999], [-1.873, 8.356, -11.679], [1.928, 2.658, -11.656], [-3.671, 4.375, -11.61], [2.077, 8.405, -11.538], [0.094, 9.681, -11.562], [3.824, 4.073, -11.56], [-0.06, 3.902, -11.544], [-2.012, 2.65, -11.413], [-1.898, 6.899, -9.768], [1.925, 6.858, -9.733], [-5.776, 6.835, -9.668], [-0.023, 5.477, -9.749], [5.779, 6.746, -9.559], [3.82, 5.459, -9.656], [0.04, 10.966, -9.604], [-3.822, 5.536, -9.58], [-1.92, 8.221, -7.764], [1.935, 8.195, -7.743], [1.93, 2.75, -7.737], [-1.92, 2.744, -7.696], [0.003, 4.131, -7.779], [3.865, 4.093, -7.734], [-3.859, 4.094, -7.723], [0.018, 9.569, -7.712], [-3.869, 5.482, -5.789], [1.94, 6.833, -5.813], [0.008, 0.004, -5.784], [-1.931, 6.846, -5.83], [0.0, 5.472, -5.808], [-1.928, 1.361, -5.79], [3.873, 5.468, -5.798], [1.933, 1.373, -5.813], [-1.935, 8.208, -3.869], [-3.869, 4.104, -3.869], [1.935, 2.736, -3.869], [0.0, 9.576, -3.869], [1.935, 8.208, -3.869], [0.0, 4.104, -3.869], [-1.935, 2.736, -3.869], [3.869, 4.104, -3.869], [-7.738, 5.472, -1.935], [-1.935, 6.84, -1.935], [3.869, 5.472, -1.935], [1.935, 1.368, -1.935], [-3.869, 5.472, -1.935], [1.935, 6.84, -1.935], [0.0, 5.472, -1.935], [-1.935, 1.368, -1.935], [1.935, 2.736, 0.0], [0.0, 9.576, 0.0], [-1.935, 2.736, 0.0], [3.869, 4.104, 0.0], [-1.935, 8.208, 0.0], [-3.869, 4.104, 0.0], [1.935, 8.208, 0.0], [0.0, 4.104, 0.0], [3.869, 5.472, 1.935], [1.935, 1.368, 1.935], [0.0, 5.472, 1.935], [-1.935, 1.368, 1.935], [-7.738, 5.472, 1.935], [-1.935, 6.84, 1.935], [-3.869, 5.472, 1.935], [1.935, 6.84, 1.935], [-1.935, 2.736, 3.869], [3.869, 4.104, 3.869], [1.935, 8.208, 3.869], [0.0, 4.104, 3.869], [1.935, 2.736, 3.869], [0.0, 9.576, 3.869], [-1.935, 8.208, 3.869], [-3.869, 4.104, 3.869], [0.008, 5.471, 5.791], [-1.948, 1.329, 5.758], [-3.872, 5.49, 5.794], [1.927, 6.827, 5.772], [3.85, 5.444, 5.823], [-5.808, 6.84, 5.838], [-0.004, -0.014, 5.842], [-1.925, 6.847, 5.804], [-3.904, 4.057, 7.681], [0.038, 4.063, 7.707], [-1.92, 2.778, 7.595], [3.861, 4.081, 7.811], [1.889, 8.242, 7.646], [-0.018, 9.606, 7.854], [-1.944, 8.219, 7.735], [1.933, 2.682, 7.82], [-2.02, 6.628, 9.464], [1.911, 6.832, 9.486], [0.001, 5.469, 9.586], [-1.873, 1.481, 9.497], [3.927, 5.647, 9.6], [-3.945, 5.28, 9.692], [-0.139, 10.866, 9.921], [-5.74, 6.842, 9.851], [-1.328, 2.288, 11.66], [2.035, 7.446, 11.721], [2.724, 2.807, 11.752], [0.954, 0.934, 11.77], [-2.264, 6.863, 11.75], [-4.14, 4.088, 11.891], [-0.596, 9.143, 11.922], [-0.022, 4.986, 11.951], [4.165, 5.4, 11.99], [-2.067, 4.476, 12.776], [4.202, 7.548, 12.804], [-2.805, 8.92, 12.791], [1.449, 9.571, 12.802], [6.429, 5.623, 12.822], [2.128, 5.103, 12.845], [-0.096, 7.107, 12.848], [-4.46, 6.16, 12.864], [0.58, 3.056, 12.879], [-6.8, 6.239, 14.129], [2.791, 2.956, 14.175], [-2.334, 6.72, 14.186], [-1.486, 2.39, 14.197], [4.307, 5.448, 14.221], [1.984, 7.332, 14.222], [-0.666, 9.113, 14.206], [-4.138, 4.104, 14.208], [0.02, 5.01, 14.24], [-4.576, 6.354, 15.471], [6.586, 5.784, 15.493], [1.449, 9.47, 15.495], [0.61, 2.787, 15.523], [2.249, 5.162, 15.539], [-2.835, 8.797, 15.517], [-2.022, 4.554, 15.52], [-0.248, 7.046, 15.579], [4.07, 7.561, 15.575], [-0.677, 9.182, 16.844], [-6.772, 6.127, 16.835], [2.803, 3.019, 16.851], [1.916, 7.342, 16.885], [-4.153, 4.222, 16.84], [-2.447, 6.666, 16.856], [4.406, 5.41, 16.848], [-1.49, 2.455, 16.865], [0.083, 4.899, 16.859], [-0.282, 7.038, 18.185], [1.452, 9.474, 18.16], [-4.607, 6.346, 18.155], [2.253, 5.155, 18.157], [4.086, 7.584, 18.183], [-2.028, 4.548, 18.177], [-2.794, 8.804, 18.174], [6.548, 5.791, 18.163], [0.645, 2.8, 18.17], [0.14, 4.887, 19.51], [1.879, 7.31, 19.511], [-4.141, 4.248, 19.509], [2.766, 3.041, 19.501], [4.432, 5.462, 19.506], [-1.54, 2.441, 19.518], [-2.441, 6.683, 19.514], [-0.686, 9.14, 19.511], [-6.75, 6.103, 19.497], [-0.305, 7.004, 20.872], [1.482, 9.454, 20.829], [-4.639, 6.377, 20.864], [2.272, 5.182, 20.846], [4.05, 7.585, 20.866], [-1.988, 4.57, 20.845], [-2.79, 8.817, 20.839], [6.535, 5.781, 20.854], [0.649, 2.766, 20.839], [0.143, 4.87, 22.18], [1.869, 7.317, 22.177], [-4.11, 4.265, 22.164], [2.81, 3.086, 22.156], [4.406, 5.443, 22.183], [-1.514, 2.463, 22.163], [-2.485, 6.667, 22.173], [-0.652, 9.154, 22.16], [-6.806, 6.076, 22.153]]}, "structure_relaxed_in_r2scan": {"lattice_angstrom": [[7.738, 5.472, 0.0], [-7.738, 5.472, 0.0], [-0.853, -1.346, 41.181]], "species": ["Ta", "Ta", "Ta", "Ta", "Ta", "Ta", "Ta", "Ta", "Ta", "Ni", "Ni", "Ni", "Ni", "Ni", "Ni", "Ni", "Ni", "Ni", "Ni", "Ni", "Ni", "Ni", "Ni", "Ni", "Ni", "Ni", "Ni", "P", "P", "P", "P", "P", "Al", "Al", "Al", "Al", "Ni", "Al", "Al", "P", "Al", "P", "P", "P", "Al", "P", "P", "P", "Al", "P", "Al", "Al", "Al", "Al", "Al", "Al", "Al", "P", "P", "P", "P", "Al", "P", "Al", "P", "Al", "P", "Al", "P", "Al", "P", "Al", "P", "Al", "P", "Al", "P", "Al", "P", "Al", "P", "Al", "P", "Al", "P", "Al", "P", "Al", "P", "Al", "P", "Al", "P", "Al", "P", "Al", "P", "Al", "P", "Al", "P", "Al", "P", "Al", "P", "Al", "P", "Al", "P", "Al", "P", "Al", "P", "Al", "P", "Al", "P", "P", "P", "Al", "P", "Al", "P", "Al", "Al", "P", "P", "Al", "P", "Al", "Al", "Al", "P", "Al", "Al", "Al", "Ni", "Al", "P", "P", "P", "P", "Ni", "Ni", "Ni", "Ni", "Ni", "Ni", "Ni", "Ni", "Ni", "Ni", "Ni", "Ni", "Ni", "Ni", "Ni", "Ni", "Ni", "Ni", "Ta", "Ta", "Ta", "Ta", "Ta", "Ta", "Ta", "Ta", "Ta", "Ni", "Ni", "Ni", "Ni", "Ni", "Ni", "Ni", "Ni", "Ni", "Ni", "Ni", "Ni", "Ni", "Ni", "Ni", "Ni", "Ni", "Ni", "Ta", "Ta", "Ta", "Ta", "Ta", "Ta", "Ta", "Ta", "Ta", "Ni", "Ni", "Ni", "Ni", "Ni", "Ni", "Ni", "Ni", "Ni", "Ni", "Ni", "Ni", "Ni", "Ni", "Ni", "Ni", "Ni", "Ni"], "cartesian_positions_angstrom": [[1.481, 4.085, -17.748], [-5.427, 5.337, -17.746], [5.761, 4.696, -17.728], [0.55, 8.344, -17.684], [-1.144, 5.921, -17.695], [3.157, 6.541, -17.698], [-0.317, 1.667, -17.682], [-3.77, 7.751, -17.678], [-2.834, 3.484, -17.692], [1.056, 6.091, -16.362], [1.772, 1.948, -16.393], [5.273, 6.733, -16.341], [-0.6, 3.884, -16.356], [-1.72, 8.081, -16.343], [0.208, 10.446, -16.363], [-3.235, 5.554, -16.35], [3.685, 4.496, -16.334], [2.675, 8.779, -16.374], [-2.602, 3.385, -15.053], [1.649, 3.962, -15.02], [0.408, 8.131, -15.008], [-1.12, 6.051, -14.956], [-5.382, 5.51, -14.997], [-3.928, 7.688, -14.946], [3.088, 6.735, -14.946], [5.898, 4.704, -14.937], [-0.359, 1.658, -14.902], [2.356, 8.92, -14.243], [1.069, 5.948, -14.156], [-1.892, 8.006, -14.079], [5.319, 6.734, -14.064], [1.709, 1.938, -13.988], [-0.509, 3.984, -13.881], [3.712, 4.608, -13.869], [-3.271, 5.416, -13.854], [0.288, 10.444, -13.842], [3.955, 8.068, -12.985], [-1.897, 8.371, -11.682], [1.905, 2.644, -11.648], [-3.687, 4.402, -11.649], [2.052, 8.396, -11.587], [0.08, 9.685, -11.594], [3.793, 4.07, -11.583], [-0.077, 3.902, -11.548], [-2.035, 2.682, -11.381], [-1.912, 6.904, -9.776], [1.916, 6.868, -9.758], [-5.784, 6.824, -9.665], [-0.033, 5.482, -9.766], [5.76, 6.738, -9.559], [3.799, 5.452, -9.677], [0.028, 10.96, -9.624], [-3.826, 5.522, -9.597], [-1.934, 8.212, -7.778], [1.925, 8.191, -7.764], [1.916, 2.746, -7.748], [-1.928, 2.74, -7.708], [-0.008, 4.134, -7.786], [3.851, 4.091, -7.743], [-3.868, 4.091, -7.728], [0.004, 9.565, -7.725], [-3.875, 5.477, -5.8], [1.934, 6.837, -5.816], [0.001, -0.003, -5.797], [-1.938, 6.845, -5.827], [-0.005, 5.469, -5.818], [-1.934, 1.361, -5.79], [3.866, 5.465, -5.81], [1.925, 1.372, -5.812], [-1.935, 8.208, -3.869], [-3.869, 4.104, -3.869], [1.935, 2.736, -3.869], [0.0, 9.576, -3.869], [1.935, 8.208, -3.869], [0.0, 4.104, -3.869], [-1.935, 2.736, -3.869], [3.869, 4.104, -3.869], [-7.738, 5.472, -1.935], [-1.935, 6.84, -1.935], [3.869, 5.472, -1.935], [1.935, 1.368, -1.935], [-3.869, 5.472, -1.935], [1.935, 6.84, -1.935], [0.0, 5.472, -1.935], [-1.935, 1.368, -1.935], [1.935, 2.736, 0.0], [0.0, 9.576, 0.0], [-1.935, 2.736, 0.0], [3.869, 4.104, 0.0], [-1.935, 8.208, 0.0], [-3.869, 4.104, 0.0], [1.935, 8.208, 0.0], [0.0, 4.104, 0.0], [3.869, 5.472, 1.935], [1.935, 1.368, 1.935], [0.0, 5.472, 1.935], [-1.935, 1.368, 1.935], [-7.738, 5.472, 1.935], [-1.935, 6.84, 1.935], [-3.869, 5.472, 1.935], [1.935, 6.84, 1.935], [-1.935, 2.736, 3.869], [3.869, 4.104, 3.869], [1.935, 8.208, 3.869], [0.0, 4.104, 3.869], [1.935, 2.736, 3.869], [0.0, 9.576, 3.869], [-1.935, 8.208, 3.869], [-3.869, 4.104, 3.869], [0.006, 5.476, 5.793], [-1.937, 1.33, 5.759], [-3.867, 5.486, 5.804], [1.93, 6.826, 5.772], [3.858, 5.448, 5.828], [-5.8, 6.844, 5.841], [0.007, -0.014, 5.851], [-1.926, 6.854, 5.807], [-3.894, 4.047, 7.684], [0.04, 4.075, 7.706], [-1.905, 2.77, 7.608], [3.867, 4.098, 7.809], [1.892, 8.235, 7.654], [-0.008, 9.61, 7.861], [-1.94, 8.227, 7.746], [1.937, 2.693, 7.825], [-2.034, 6.635, 9.476], [1.902, 6.843, 9.512], [-0.008, 5.482, 9.586], [-1.848, 1.468, 9.517], [3.926, 5.673, 9.587], [-3.947, 5.285, 9.684], [-0.117, 10.85, 9.946], [-5.709, 6.868, 9.857], [-1.318, 2.317, 11.674], [2.05, 7.48, 11.747], [2.724, 2.81, 11.765], [0.963, 0.953, 11.774], [-2.209, 6.904, 11.768], [-4.153, 4.069, 11.846], [-0.591, 9.123, 11.896], [-0.073, 4.982, 11.934], [4.092, 5.388, 11.963], [-2.104, 4.496, 12.764], [4.234, 7.542, 12.787], [-2.804, 8.964, 12.778], [1.445, 9.627, 12.774], [6.419, 5.62, 12.776], [2.088, 5.088, 12.83], [-0.063, 7.102, 12.835], [-4.427, 6.157, 12.841], [0.587, 3.068, 12.884], [-6.788, 6.258, 14.107], [2.808, 2.958, 14.159], [-2.335, 6.77, 14.164], [-1.486, 2.396, 14.168], [4.301, 5.483, 14.188], [1.979, 7.337, 14.197], [-0.655, 9.102, 14.173], [-4.15, 4.101, 14.169], [0.021, 5.036, 14.219], [-4.573, 6.369, 15.458], [6.595, 5.801, 15.47], [1.452, 9.46, 15.492], [0.603, 2.792, 15.513], [2.256, 5.184, 15.525], [-2.844, 8.819, 15.519], [-2.023, 4.572, 15.511], [-0.255, 7.057, 15.59], [4.062, 7.585, 15.574], [-0.7, 9.19, 16.843], [-6.748, 6.118, 16.814], [2.765, 3.035, 16.836], [1.903, 7.333, 16.878], [-4.159, 4.248, 16.839], [-2.444, 6.684, 16.846], [4.433, 5.448, 16.841], [-1.514, 2.46, 16.845], [0.11, 4.899, 16.86], [-0.285, 7.038, 18.17], [1.44, 9.455, 18.137], [-4.592, 6.379, 18.131], [2.284, 5.177, 18.139], [4.06, 7.604, 18.164], [-2.016, 4.564, 18.148], [-2.826, 8.82, 18.15], [6.573, 5.807, 18.137], [0.614, 2.78, 18.148], [0.147, 4.892, 19.497], [1.878, 7.314, 19.508], [-4.146, 4.268, 19.494], [2.75, 3.05, 19.484], [4.444, 5.482, 19.496], [-1.55, 2.452, 19.502], [-2.438, 6.696, 19.503], [-0.697, 9.15, 19.497], [-6.737, 6.106, 19.478], [-0.297, 7.016, 20.865], [1.46, 9.444, 20.83], [-4.612, 6.396, 20.852], [2.289, 5.182, 20.843], [4.036, 7.614, 20.855], [-1.99, 4.575, 20.846], [-2.823, 8.826, 20.838], [6.568, 5.792, 20.847], [0.614, 2.774, 20.833], [0.15, 4.889, 22.157], [1.864, 7.315, 22.161], [-4.125, 4.28, 22.148], [2.776, 3.072, 22.134], [4.431, 5.474, 22.15], [-1.542, 2.456, 22.147], [-2.466, 6.685, 22.162], [-0.678, 9.147, 22.146], [-6.776, 6.088, 22.126]]}}, {"contact_face": "(001)", "contact_strains_percent": [6.6, 0.4], "area_angstrom2": 63.5, "formula": "Al42Ni49P44Ta18", "electron_barrier_eV": 0.72, "hole_barrier_eV": 1.54, "interface_energy_J_per_m2": 0.95, "rough_electron_barriers_at_the_semiconductors_upper_and_lower_faces_from_the_field_in_its_middle_eV": [0.83, 0.62], "k_mesh": [4, 4, 1], "largest_force_eV_per_angstrom": 0.078, "relaxation_settled": true, "thickest_mixed_layer_angstrom": 1.9, "contact_atoms": 67, "contact_atoms_over_3.6_angstrom_from_the_semiconductors": 38, "structure_from_the_learned_potential": {"lattice_angstrom": [[3.869, 5.472, 0.0], [-7.738, 5.472, 0.0], [3.866, 0.035, 40.464]], "species": ["Ta", "Ta", "Ta", "Ta", "Ta", "Ta", "Ni", "Ni", "Ni", "Ni", "Ni", "Ni", "P", "Ni", "Ni", "Ni", "Ni", "Ni", "Ni", "P", "P", "Al", "Al", "Al", "P", "Ni", "P", "P", "Al", "P", "Al", "Al", "Al", "Al", "Al", "P", "P", "P", "Al", "P", "Al", "P", "Al", "P", "Al", "P", "Al", "P", "Al", "P", "Al", "P", "Al", "P", "Al", "P", "Al", "P", "Al", "P", "Al", "P", "Al", "P", "Al", "P", "Al", "P", "Al", "P", "Al", "P", "Al", "P", "Al", "P", "Al", "P", "Al", "P", "P", "P", "P", "Al", "Al", "Al", "Al", "Al", "Al", "P", "P", "P", "P", "P", "Al", "P", "Al", "Al", "P", "Al", "Al", "Al", "P", "P", "Ni", "Ni", "Ni", "Ni", "Ni", "Ni", "P", "Ni", "Ni", "Ni", "Ni", "Ni", "Ni", "Ta", "Ta", "Ta", "Ta", "Ta", "Ta", "Ni", "Ni", "Ni", "Ni", "Ni", "Ni", "Ni", "Ni", "Ni", "Ni", "Ni", "Ni", "Ta", "Ta", "Ta", "Ta", "Ta", "Ta", "Ni", "Ni", "Ni", "Ni", "Ni", "Ni", "Ni", "Ni", "Ni", "Ni", "Ni", "Ni"], "cartesian_positions_angstrom": [[-3.728, 7.364, -15.596], [-0.414, 0.97, -15.542], [-5.592, 4.687, -15.544], [1.53, 3.767, -15.536], [-3.029, 2.828, -15.266], [-1.095, 5.535, -15.334], [-3.85, 9.535, -14.328], [-5.982, 6.975, -14.31], [-3.506, 5.308, -14.227], [-1.785, 7.998, -14.202], [-0.447, 3.069, -14.09], [1.454, 5.961, -14.086], [-0.396, 6.662, -13.129], [-0.219, 0.626, -13.013], [1.855, 3.724, -13.015], [-3.721, 3.306, -12.743], [-5.758, 4.832, -12.859], [-3.978, 7.468, -12.892], [-1.64, 4.78, -12.673], [-3.9, 9.589, -12.008], [-3.753, 5.414, -12.022], [-1.676, 2.282, -12.019], [-6.249, 7.21, -11.827], [-1.955, 8.053, -11.684], [0.167, 3.976, -11.668], [2.031, 5.319, -11.281], [1.912, 6.933, -9.744], [-1.847, 6.911, -9.617], [-3.83, 5.619, -9.638], [-5.887, 6.752, -9.559], [0.033, 5.465, -9.699], [-3.942, 10.871, -9.624], [-5.855, 8.197, -7.704], [-1.891, 8.252, -7.703], [-1.915, 2.746, -7.736], [-3.824, 4.131, -7.784], [-0.006, 4.124, -7.752], [-3.896, 9.509, -7.718], [-3.85, 5.48, -5.805], [-1.922, 6.854, -5.8], [-0.005, -0.015, -5.802], [-5.809, 6.818, -5.794], [-0.004, 5.475, -5.796], [-1.931, 1.363, -5.821], [-1.935, 8.208, -3.869], [-3.869, 4.104, -3.869], [1.935, 2.736, -3.869], [-3.869, 9.576, -3.869], [-1.935, 2.736, -3.869], [0.0, 4.104, -3.869], [-3.869, 5.472, -1.935], [-1.935, 6.84, -1.935], [0.0, 0.0, -1.935], [-5.804, 6.84, -1.935], [0.0, 5.472, -1.935], [-1.935, 1.368, -1.935], [-1.935, 8.208, 0.0], [-3.869, 4.104, 0.0], [1.935, 2.736, 0.0], [-3.869, 9.576, 0.0], [-1.935, 2.736, 0.0], [0.0, 4.104, 0.0], [-3.869, 5.472, 1.935], [-1.935, 6.84, 1.935], [0.0, 0.0, 1.935], [-5.804, 6.84, 1.935], [0.0, 5.472, 1.935], [-1.935, 1.368, 1.935], [-1.935, 8.208, 3.869], [-3.869, 4.104, 3.869], [1.935, 2.736, 3.869], [-3.869, 9.576, 3.869], [-1.935, 2.736, 3.869], [0.0, 4.104, 3.869], [-3.874, 5.464, 5.801], [-1.945, 6.838, 5.811], [-0.002, -0.006, 5.812], [-5.806, 6.833, 5.804], [-0.001, 5.487, 5.786], [-1.929, 1.373, 5.814], [-3.885, 4.072, 7.722], [0.01, 4.123, 7.712], [-3.878, 9.571, 7.762], [-5.814, 8.208, 7.73], [-1.917, 2.749, 7.746], [-1.957, 8.187, 7.76], [0.03, 5.524, 9.611], [-3.934, 5.455, 9.628], [-3.869, 10.914, 9.718], [-5.834, 6.836, 9.664], [-1.973, 6.77, 9.683], [1.974, 6.862, 9.71], [-3.96, 4.023, 11.492], [0.095, 4.166, 11.504], [-1.904, 2.902, 11.539], [-3.868, 9.513, 11.649], [-5.786, 8.158, 11.624], [-1.982, 8.081, 11.653], [-5.692, 6.718, 13.547], [0.013, 5.313, 13.561], [-4.395, 4.589, 13.731], [-3.564, 10.428, 13.828], [-1.906, 6.83, 13.844], [-1.803, 2.6, 13.908], [0.253, 1.983, 14.583], [-2.055, 4.718, 14.744], [0.072, 7.563, 14.751], [2.146, 5.941, 14.665], [-3.913, 6.666, 14.8], [-2.168, 8.781, 14.884], [1.444, 3.856, 15.004], [-4.367, 8.906, 15.939], [-6.214, 5.786, 15.927], [0.149, 5.27, 16.09], [-4.037, 4.27, 16.162], [-1.597, 2.573, 16.106], [-1.91, 6.779, 16.195], [0.836, 2.824, 17.227], [2.777, 5.616, 17.191], [-4.264, 6.566, 17.352], [0.198, 7.45, 17.418], [-2.347, 9.197, 17.405], [-1.8, 4.639, 17.466], [-2.037, 6.938, 18.668], [0.609, 5.099, 18.572], [-4.723, 8.857, 18.521], [-4.055, 4.286, 18.662], [-1.327, 2.308, 18.584], [-6.606, 6.061, 18.508], [-4.35, 6.578, 19.88], [-1.697, 4.63, 19.936], [0.856, 2.843, 19.864], [-2.448, 9.25, 19.912], [0.24, 7.422, 19.901], [2.813, 5.579, 19.866], [-6.589, 6.064, 21.149], [-3.997, 4.234, 21.16], [-1.381, 2.377, 21.184], [-4.662, 8.799, 21.178], [-2.064, 6.964, 21.161], [0.557, 5.116, 21.16], [-4.38, 6.52, 22.409], [-1.686, 4.678, 22.431], [0.862, 2.839, 22.481], [-2.422, 9.302, 22.427], [0.232, 7.369, 22.398], [2.804, 5.582, 22.481], [-6.65, 6.13, 23.817], [-3.963, 4.218, 23.655], [-1.328, 2.367, 23.779], [-4.712, 8.813, 23.821], [-2.108, 6.999, 23.658], [0.622, 5.035, 23.768]]}, "structure_relaxed_in_r2scan": {"lattice_angstrom": [[3.869, 5.472, 0.0], [-7.738, 5.472, 0.0], [3.838, 0.041, 40.435]], "species": ["Ta", "Ta", "Ta", "Ta", "Ta", "Ta", "Ni", "Ni", "Ni", "Ni", "Ni", "Ni", "P", "Ni", "Ni", "Ni", "Ni", "Ni", "Ni", "P", "P", "Al", "Al", "Al", "P", "Ni", "P", "P", "Al", "P", "Al", "Al", "Al", "Al", "Al", "P", "P", "P", "Al", "P", "Al", "P", "Al", "P", "Al", "P", "Al", "P", "Al", "P", "Al", "P", "Al", "P", "Al", "P", "Al", "P", "Al", "P", "Al", "P", "Al", "P", "Al", "P", "Al", "P", "Al", "P", "Al", "P", "Al", "P", "Al", "P", "Al", "P", "Al", "P", "P", "P", "P", "Al", "Al", "Al", "Al", "Al", "Al", "P", "P", "P", "P", "P", "Al", "P", "Al", "Al", "P", "Al", "Al", "Al", "P", "P", "Ni", "Ni", "Ni", "Ni", "Ni", "Ni", "P", "Ni", "Ni", "Ni", "Ni", "Ni", "Ni", "Ta", "Ta", "Ta", "Ta", "Ta", "Ta", "Ni", "Ni", "Ni", "Ni", "Ni", "Ni", "Ni", "Ni", "Ni", "Ni", "Ni", "Ni", "Ta", "Ta", "Ta", "Ta", "Ta", "Ta", "Ni", "Ni", "Ni", "Ni", "Ni", "Ni", "Ni", "Ni", "Ni", "Ni", "Ni", "Ni"], "cartesian_positions_angstrom": [[-3.7, 7.356, -15.604], [-0.38, 0.964, -15.536], [-5.569, 4.676, -15.534], [1.561, 3.759, -15.527], [-2.972, 2.842, -15.256], [-1.047, 5.535, -15.33], [-3.83, 9.501, -14.315], [-5.949, 6.959, -14.309], [-3.525, 5.307, -14.211], [-1.798, 7.999, -14.178], [-0.403, 3.052, -14.116], [1.466, 5.999, -14.072], [-0.417, 6.646, -13.117], [-0.221, 0.599, -13.022], [1.885, 3.759, -13.026], [-3.765, 3.296, -12.73], [-5.748, 4.832, -12.818], [-4.007, 7.438, -12.865], [-1.661, 4.706, -12.681], [-3.875, 9.559, -12.01], [-3.734, 5.395, -11.995], [-1.69, 2.255, -12.088], [-6.315, 7.263, -11.86], [-1.987, 8.004, -11.686], [0.171, 3.961, -11.686], [2.063, 5.314, -11.262], [1.871, 6.962, -9.766], [-1.86, 6.911, -9.594], [-3.841, 5.636, -9.625], [-5.903, 6.757, -9.59], [0.021, 5.473, -9.721], [-3.97, 10.907, -9.599], [-5.864, 8.193, -7.726], [-1.891, 8.26, -7.698], [-1.92, 2.745, -7.759], [-3.829, 4.14, -7.776], [-0.008, 4.129, -7.763], [-3.903, 9.512, -7.716], [-3.855, 5.483, -5.812], [-1.922, 6.855, -5.795], [-0.012, -0.012, -5.809], [-5.814, 6.824, -5.798], [-0.001, 5.476, -5.81], [-1.934, 1.374, -5.824], [-1.935, 8.208, -3.869], [-3.869, 4.104, -3.869], [1.935, 2.736, -3.869], [-3.869, 9.576, -3.869], [-1.935, 2.736, -3.869], [0.0, 4.104, -3.869], [-3.869, 5.472, -1.935], [-1.935, 6.84, -1.935], [0.0, 0.0, -1.935], [-5.804, 6.84, -1.935], [0.0, 5.472, -1.935], [-1.935, 1.368, -1.935], [-1.935, 8.208, 0.0], [-3.869, 4.104, 0.0], [1.935, 2.736, 0.0], [-3.869, 9.576, 0.0], [-1.935, 2.736, 0.0], [0.0, 4.104, 0.0], [-3.869, 5.472, 1.935], [-1.935, 6.84, 1.935], [0.0, 0.0, 1.935], [-5.804, 6.84, 1.935], [0.0, 5.472, 1.935], [-1.935, 1.368, 1.935], [-1.935, 8.208, 3.869], [-3.869, 4.104, 3.869], [1.935, 2.736, 3.869], [-3.869, 9.576, 3.869], [-1.935, 2.736, 3.869], [0.0, 4.104, 3.869], [-3.877, 5.461, 5.811], [-1.947, 6.84, 5.811], [-0.002, -0.006, 5.818], [-5.806, 6.837, 5.804], [-0.002, 5.487, 5.791], [-1.929, 1.375, 5.811], [-3.884, 4.074, 7.733], [0.01, 4.124, 7.712], [-3.877, 9.577, 7.765], [-5.81, 8.208, 7.741], [-1.918, 2.748, 7.753], [-1.96, 8.188, 7.771], [0.029, 5.532, 9.611], [-3.932, 5.448, 9.657], [-3.864, 10.924, 9.726], [-5.825, 6.842, 9.672], [-1.976, 6.779, 9.694], [1.972, 6.87, 9.71], [-3.961, 4.033, 11.537], [0.084, 4.17, 11.492], [-1.906, 2.912, 11.541], [-3.874, 9.538, 11.658], [-5.79, 8.188, 11.624], [-1.991, 8.105, 11.663], [-5.718, 6.729, 13.524], [-0.026, 5.265, 13.571], [-4.47, 4.649, 13.77], [-3.538, 10.427, 13.862], [-1.884, 6.813, 13.844], [-1.789, 2.545, 13.892], [0.219, 1.892, 14.631], [-2.094, 4.676, 14.714], [0.095, 7.534, 14.734], [2.11, 5.888, 14.691], [-3.916, 6.725, 14.782], [-2.182, 8.769, 14.895], [1.377, 3.806, 15.005], [-4.381, 8.982, 15.93], [-6.186, 5.773, 15.983], [0.12, 5.269, 16.081], [-4.019, 4.258, 16.164], [-1.636, 2.568, 16.104], [-1.921, 6.749, 16.165], [0.867, 2.835, 17.255], [2.824, 5.643, 17.212], [-4.253, 6.571, 17.325], [0.199, 7.439, 17.425], [-2.325, 9.191, 17.402], [-1.797, 4.634, 17.479], [-2.022, 6.926, 18.65], [0.626, 5.115, 18.57], [-4.704, 8.855, 18.528], [-4.052, 4.303, 18.664], [-1.32, 2.327, 18.583], [-6.58, 6.058, 18.524], [-4.321, 6.583, 19.861], [-1.688, 4.635, 19.926], [0.858, 2.849, 19.869], [-2.431, 9.228, 19.896], [0.241, 7.437, 19.888], [2.827, 5.602, 19.857], [-6.574, 6.064, 21.146], [-3.986, 4.241, 21.152], [-1.372, 2.387, 21.184], [-4.648, 8.801, 21.172], [-2.055, 6.966, 21.146], [0.567, 5.124, 21.156], [-4.366, 6.508, 22.402], [-1.684, 4.694, 22.43], [0.874, 2.854, 22.48], [-2.391, 9.295, 22.422], [0.23, 7.378, 22.392], [2.802, 5.588, 22.471], [-6.645, 6.123, 23.794], [-3.95, 4.216, 23.643], [-1.309, 2.379, 23.774], [-4.695, 8.81, 23.796], [-2.114, 6.999, 23.63], [0.624, 5.043, 23.764]]}}], "notes_on_the_results": {"notes": ["in 2 of its 4 cells the two crystals have mixed, so the interface isn't abrupt: the barrier there is that of the mixed layer found, and not of the contact's own crystal and face, and the interface energy includes the heat of that reaction, as far as this thin cell and short search let it go", "the search could add or remove atoms at the chemical potentials given, as if from a reservoir, and the interface energy includes what that gained; had the two crystals been their only source, with pure elements left over, the same cells would give 1.36 J/m², or less if those elements reacted in turn"]}, "run_times": ["structure search with the learned potential PET-MAD, 6 runs (153 to 214 atoms): 1,023 to 1,336 s each on 16 vCPUs (AMD EPYC).", "r²SCAN relaxation in our DFT code, 4 runs (153 to 214 atoms): 311 to 707 s each on 16 vCPUs (AMD EPYC, Intel Xeon).", "r²SCAN single point in our DFT code (202 atoms): 1,040 s on 16 vCPUs (AMD EPYC).", "r²SCAN single point in our DFT code, 2 runs (153 to 213 atoms): 185 to 223 s each on 16 vCPUs (AMD EPYC).", "r²SCAN single point in our DFT code (214 atoms): 247 s on 60 vCPUs (AMD EPYC)."]}